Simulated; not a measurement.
{"formula": "Ni2TiSn", "space_group": "Fm-3m", "property": "relaxed structure and ground state", "method": {"name": "rVV10", "program": "VASP 6.6.1", "in_general": "The crystal is relaxed with density functional theory in VASP, a plane-wave PAW code, using rVV10, a nonlocal van der Waals functional, with spin. DFT starts from a learned potential's guess (PET-MAD or PET-OMat) where that lies near the starting structure, and from the starting structure too where the guess goes far. A few collinear magnetic orders are tried wherever a moment survives, and the relaxation keeps the starting symmetry unless such an order lowers it. All this is at 0 K, for perfectly ordered crystals, without zero-point energy, spin–orbit coupling or a Hubbard U. VASP gives the energies, forces and stresses, and our own optimiser moves the atoms and the cell, with the stress corrected for the finite cutoff."}, "structure": {"cell": {"a": 6.152}, "sites": [["Ni", "8c", 0.25, 0.25, 0.25], ["Ti", "4a", 0, 0, 0], ["Sn", "4b", 0.5, 0.5, 0.5]], "relaxed_in": "rVV10", "starting_structure": "a measured one from the Crystallography Open Database", "before_relaxation": {"space_group": "Fm-3m", "cell": {"a": 6.089}, "sites": [["Ni", "8c", 0.25, 0.25, 0.25], ["Ti", "4a", 0, 0, 0], ["Sn", "4b", 0.5, 0.5, 0.5]]}}, "values": {"volume_Å3_per_atom": 14.55, "density_g_per_cm3": 8.1, "formation_energy_eV_per_atom": -0.387, "band_gap_eV": 0.0, "magnetic_order": "none"}, "measured": ["Measured at an unlisted temperature: a = 6.089 Å (Jeitschko, Metallurgical Transactions 1, 3159, 1970; COD 1538588). The relaxed volume is 3.1% larger."], "notes_on_the_results": {"notes": ["Relaxed Ni₂TiSn: space group Fm-3m, 4 atoms in the primitive cell, 14.55 Å³ per atom, 8.10 g/cm³", "Neighbours: Ni has 4 Ti at 2.66 Å, 4 Sn at 2.66 Å and 6 Ni at 3.08 Å. Ti has 8 Ni at 2.66 Å and 6 Sn at 3.08 Å. Sn has 8 Ni at 2.66 Å and 6 Ti at 3.08 Å.", "Formation energy: −0.387 eV per atom, from ferromagnetic fcc Ni (space group Fm-3m), hcp Ti (space group P6_3/mmc) and grey Sn (space group Fd-3m).", "Magnetism: no moments. No lower state came from starting with parallel or opposed spins.", "Band gap (rVV10): none, so it is a metal. The density of states at the Fermi level, averaged over about 0.1 eV, is 0.66 per eV per atom."]}, "run_times": {"this_calculation": ["VASP, rVV10 single point, 8 runs (light settings): from 24 s (4 atoms, 432 k-points) to 2.5 min (8 atoms, 256 k-points, spin-polarised) on 16 vCPUs, summing to 7.2 min.", "The learned potential PET-OMat, finite-difference Hessian to precondition DFT's relaxation, 2 runs (4 atoms): 7 to 8 s each on 4 vCPUs (Intel Xeon).", "VASP, rVV10 relaxation, 2 runs (4 atoms, 3 steps): 87 s (7×7×7 k-mesh) and 2.3 min (12×12×12 k-mesh) on 16 vCPUs (AMD EPYC).", "VASP, rVV10 single point with band energies (4 atoms, 9×9×9 k-mesh, bands at 72 k-points): 72 s on 16 vCPUs (Intel Xeon).", "Together these used 3.3 vCPU-hours."]}}